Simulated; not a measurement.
{"formula": "VCoAl2", "space_group": "P4/mmm", "property": "relaxed structure and formation energy", "method": {"name": "r²SCAN", "program": "our DFT code", "known_error": "On magnetic metals in our tests, it missed measured formation enthalpies by 0.08 eV per atom and volumes by 2% on average. Its competing phases and elements may have used any of our builds. Put on one zero, their energies agreed within 0.13 meV per atom in nine of ten, but about one magnetic run in fifty ended in another state."}, "notes": ["A learned potential took the relaxation's first steps, and DFT finished it. No distortion of lower symmetry was looked for, except any that an order of spins or orbitals brings, so the crystal may be unstable against one.", "In our tests the cohesive energies of 22 transition metals missed by 0.4 eV per atom on average, and a compound carries its elements' errors in proportion.", "The states at the Fermi level are averaged over about 0.1 eV.", "The formation energy is relative to bcc V, ferromagnetic fcc Co (lower in r²SCAN than its usual form) and fcc Al.", "Our list of phases has no other structure of this formula, so none was compared.", "r²SCAN puts the magnetic metals Cr, Fe and Co too low in energy beside many of their compounds, so one that has been made can seem unstable, most of all where that element is among its competing phases. In our tests, the formation energies of CoSb, Co₂P, Zr₂Co, HfCo₂, FeGe, FeSi and Cr₃Si lay about 0.1 to 0.2 eV per atom above measured ones, but those of Pt's alloys with Cr or Fe (CrPt₃, FePt, FePt₃ and Fe₃Pt) lay about as far below."], "caution": "Some of these results are doubtful; see the notes after them.", "structure": {"cell": {"a": 2.771, "c": 6.628}, "sites": [["V", "1a", 0, 0, 0], ["Co", "1b", 0, 0, 0.5], ["Al", "2h", 0.5, 0.5, 0.2833]], "relaxed_in": "r²SCAN", "before_relaxation": {"source": "a calculated one from the Alexandria database", "space_group": "P4/mmm", "cell": {"a": 2.783, "c": 6.69}, "sites": [["V", "1a", 0, 0, 0], ["Co", "1b", 0, 0, 0.5], ["Al", "2h", 0.5, 0.5, 0.2819]]}}, "values": {"formation_energy_eV_per_atom": -0.391, "energy_above_hull_meV_per_atom": 53, "cohesive_energy_eV_per_atom": 4.54, "band_gap_eV": 0.0, "states_at_fermi_level_per_eV_per_atom": 0.39, "unenhanced_sommerfeld_coefficient_mJ_per_K2_per_mol_of_atoms": 0.91, "density_g_per_cm3": 5.35, "volume_Å3_per_atom": 12.72, "magnetic_order": "antiferromagnetic", "kind_of_order_is_decided_in_this_method": true, "net_moment_μB_per_formula_unit": 0.0, "dimensions_of_bonding": 3, "is_polar": false, "nearest_neighbours_Å": {"Co–Al": 2.43, "V–Al": 2.71}, "neighbours": {"V": "8 Al at 2.71 Å and 4 V at 2.77 Å [cuboctahedron]", "Co": "8 Al at 2.43 Å and 4 Co at 2.77 Å [distorted cuboctahedron]", "Al": "4 Co at 2.43 Å, 4 V at 2.71 Å and 4 Al at 2.77 Å"}, "shortest_distances_of_other_pairs_Å": {"V–Co": 3.31}, "lowest_mixture_of_other_formulas": [{"formula": "CoAl", "space_group": "Pm-3m", "share_of_atoms": 0.5, "formation_energy_eV_per_atom": -0.537, "structure_is_from": "the Materials Project"}, {"formula": "VAl", "space_group": "P2_1/m", "share_of_atoms": 0.5, "formation_energy_eV_per_atom": -0.351, "structure_is_from": "OQMD"}], "energy_above_that_mixture_meV_per_atom": 53}, "repeats": [{"of": "relaxation and ground state", "report": ["VASP relaxed VCoAl₂ again in r²SCAN, from our DFT code's structure but with its own starting spins, with VASP's own PAW files and energies of the elements. Our DFT code's values are in brackets.", "It has space group P4/mmm, with a = 2.773 Å (2.771 Å), c = 6.608 Å (6.628 Å), and no atom shifted by more than 0.002 Å within the cell.", "Formation energy: −0.393 eV per atom (−0.391).", "Volume: 12.70 Å³ per atom (12.72).", "Gap: 0.00 eV (0.00).", "Net moment: 0.00 μB per formula unit (0.00).", "Largest site moment: 0.50 μB (0.50).", "Magnetism: undecided, since the lowest states are too close to rank with confidence. The results here are for one of them, which is antiferromagnetic, with no net moment. Spins are opposed in half of the Co–Co pairs at 2.77 Å and in half of the V–V pairs at 2.77 Å. The spins form alternating (102) layers, 2.1 Å apart. The moments within atomic spheres, whose radii are about 0.4 of each atom's shortest bond and so grow with it, are V ±0.28, Co ±0.50 μB. DFT often gives a metal weak moments that the real one lacks, so these may not be real.", "This is the lowest state found from nine collinear starts. On the structure relaxed from parallel spins, rougher runs with fewer k-points give the states these energies in meV per V or Co atom, by the share of pairs that are opposed: this order (half of V–V at 2.76 Å, half of Co–Co at 2.76 Å and none at 6.64 Å), −2.9; half of Co–Co at 2.76 Å and all at 6.64 Å (no moment on V), −2.3; parallel (0.1 μB on V and 0.3 μB on Co), −1.9; all of V–V at 2.76 Å (0.6 μB on V and 0.1 μB on Co), −0.4; no moments, 0. With each relaxed and with the full k-points, this state lies 2.1 meV per V or Co atom below the state without moments. The list leaves out further states, from −1.5 up.", "This order strains the crystal by up to 0.4%, which is averaged out in the structure above.", "The second code searched the magnetic orders by itself, so its value may be for other orders than the first code's. It also counts other atoms as magnetic, so its value is given for each of those that the first counts."], "run_times": {"this_calculation": ["The learned potential PET-OMat, finite-difference Hessian to precondition DFT's relaxation, 10 runs: from 8 s to 13 s (both of those: 4 atoms) on 4 vCPUs (AMD EPYC), summing to 1.8 min."]}}], "notes_on_the_results": {"notes": ["The hull is built from a list of measured and predicted phases of these elements, in the same method. Most of those were relaxed by a learned potential and then loosely by DFT, which in a few left the potential's cell as it was. Where a further search of such a phase's structure and magnetic order ended lower and lowers the hull, that result counts.", "The relaxed crystal is itself among the listed phases, one from Alexandria.", "DFT often gives a metal weak moments that the real one lacks, so this one's may not be real.", "In its magnetic order, a distortion strains the crystal by up to 0.3%, which is averaged out in the structure that is given."]}, "run_times": {"relaxation_and_ground_state": ["The learned potential PET-OMat, first guess at the structure, which DFT may not use (4 atoms): 9 s on 4 vCPUs (AMD EPYC).", "Our DFT code, r²SCAN single point, 11 runs: from 6 s (4 atoms, 192 k-points, spin-polarised) to 22 s (8 atoms, 400 k-points, spin-polarised, light settings) on 4 vCPUs (AMD EPYC), summing to 2.4 min.", "Our DFT code, r²SCAN single point, 2 runs (spin-polarised): 15 s (16 atoms, 200 k-points, light settings) and 21 s (8 atoms, 2,250 k-points) on 16 vCPUs (AMD EPYC).", "Our DFT code, r²SCAN relaxation, 4 runs (4 atoms, 726 k-points, spin-polarised): from 8 s (5 steps) to 29 s (6 steps) on 4 vCPUs (AMD EPYC), summing to 78 s.", "Our DFT code, r²SCAN relaxation, 3 runs (5 steps): from 9 s (4 atoms, 4,046 k-points) to 13 s (8 atoms, 360 k-points, spin-polarised) on 16 vCPUs (AMD EPYC), summing to 33 s.", "Our DFT code, r²SCAN single point with band energies (8 atoms, 2,250 k-points, bands at 358 k-points, spin-polarised): 34 s on 16 vCPUs (AMD EPYC).", "Together these used 43 vCPU-minutes."]}}